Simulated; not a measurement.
{"formula": "Li2Mn3GaO8", "space_group": "C2/m", "property": "effective masses", "method": {"name": "r²SCAN+U without spin–orbit coupling or phonons, as the bare bands' conductivity masses, averaged over each edge's carriers at 300 K", "program": "The DFT code and BoltzTraP2 26.3.1", "known_error": "We have no test on magnets, whose masses depend strongly on the functional and the U."}, "notes": ["A carrier's mass is the harmonic mean over directions.", "The distance to the next band is the least at one k-point, among the states within 0.1 eV of the edge.", "The moments are held in their order, which a real crystal may have lost at 300 K. Another order, even of nearly the same energy, can halve or double a heavy mass.", "Values are capped at 50 mₑ. A heavier mass is only rough, and the interpolation's noise can make it far too light.", "These masses can depend strongly on the U, and with the same U two codes differed by a quarter in one of our tests. Real carriers in such a crystal may hop as small polarons, which are left out.", "The remaining notes are on the crystal's structure and ground state.", "In our tests on oxides, the gap in r²SCAN with a U missed measured ones by 0.5 eV on average, and was about as often too wide as too narrow.", "r²SCAN+U can choose the wrong magnetic order, or give one to a crystal that really has none."], "caution": "Some of these results are doubtful; see the notes after them.", "values": {"electron_mass_mₑ": 1.9, "electron_masses_by_direction_mₑ": {"at 21° from the normal to the ab plane": 1.4, "along b": 1.7, "along [10−1]": 4.4}, "electron_density_of_states_mass_mₑ": 1.8, "effective_density_of_conduction_states_at_300_K_per_cm3": 6.3e+19, "distance_to_the_next_conduction_band_of_its_spin_eV": 0.11, "hole_mass_mₑ": 2.5, "hole_masses_by_direction_mₑ": {"at 21° from the normal to the ab plane": 1.1, "along b": 3.5, "along [10−1]": "over 50"}, "hole_density_of_states_mass_mₑ": 4.1, "effective_density_of_valence_states_at_300_K_per_cm3": 2.1e+20, "distance_to_the_next_valence_band_of_its_spin_eV": 1.71}, "structure": {"cell": {"a": 10.114, "b": 5.714, "c": 5.784, "beta": 123.23}, "sites": [["Li", "4i", 0.3869, 0, 0.1331], ["Mn", "2a", 0, 0, 0], ["Mn", "4f", 0.25, 0.25, 0.5], ["Ga", "2c", 0, 0, 0.5], ["O", "4i", 0.2373, 0, 0.7109], ["O", "4i", 0.259, 0, 0.2928], ["O", "8j", 0.0238, 0.2275, 0.2681]], "relaxed_in": "r²SCAN+U (U = 1.7 eV on Mn)", "starting_structure": "a calculated one from the Materials Project"}, "ground_state": {"method": "r²SCAN+U", "program": "dft", "energy_above_hull_meV_per_atom": 5, "magnetic_order": "antiferromagnetic"}, "notes_on_the_results": {"notes": ["Holes: 1.06 mₑ at 21° from the normal to the ab plane, 3.55 along b and 3900 along [10−1], with a harmonic mean of 2.46. Their density-of-states mass, with all bands and valleys, is 4.12 mₑ. At the edge's own wavevector, the next band of its spin lies 1.84 eV lower. Among the states within 0.1 eV of the edge, that vertical distance falls to about 1.71 eV.", "The gap of these bands, 0.98 eV, is well under HSE06's, 2.29, but HSE06 can overstate the gaps of such compounds, so either may be the nearer.", "The magnetic cell is twice as large as the crystal's primitive cell. That folds the bands, so the next band can be the same one, brought from another wavevector."]}, "run_times": {"this_property": ["r²SCAN+U single point with band energies, 5 runs (28 atoms, 160 k-points, spin-polarised): from 46 s (bands at 57 k-points) to 3.1 min (bands at 320 k-points) on 16 vCPUs, summing to 8.1 min.", "BoltzTraP2, band interpolation and Boltzmann transport (28 atoms, 8 bands, 568 irreducible k-points): 6 s on 4 vCPUs (AMD EPYC).", "Together these used 2.2 vCPU-hours."]}}